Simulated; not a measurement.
{"formula": "La3MgNi8", "space_group": "R3m", "property": "Bader charges", "method": {"name": "r²SCAN, with Bader's analysis of the density", "program": "our DFT code", "known_error": "In our tests on over 100 crystals, our DFT code's and VASP's mean charges of an element differed by 0.01 e in the median, and by about 0.3 e at most, in perchlorates, where our DFT code's match a calculation with all the electrons."}, "notes": ["Sites are numbered by element in the order of the structure's list, and are given only where an element's atoms differ by 0.05 e or more.", "A Bader charge is not an oxidation state: in a salt it's usually smaller, and in an alloy it also counts how the atoms share the space.", "Our own script averages the atoms' charges, and gives any maximum of the density on a bond between two like atoms of a non-metal or metalloid to those atoms.", "Electrons between the atoms, as in an electride, count as an atom's unless the density has a maximum there."], "values": {"mean_charges_e": {"La": 1.13, "Mg": 1.51, "Ni": -0.61}, "charges_of_unlike_sites_e": {"Ni1": -0.67, "Ni2": -0.56, "Ni3": -0.64, "Ni4": -0.59}, "mean_basin_volumes_Å3": {"La": 19.5, "Mg": 6.3, "Ni": 15.1}}, "structure": {"cell": {"a": 5.057, "c": 25.125}, "sites": [["La", "3a", 0, 0, 0], ["La", "3a", 0, 0, 0.1269], ["La", "3a", 0, 0, 0.5097], ["Mg", "3a", 0, 0, 0.6312], ["Ni", "3a", 0, 0, 0.3154], ["Ni", "3a", 0, 0, 0.8169], ["Ni", "9b", 0.1672, 0.8328, 0.9024], ["Ni", "9b", 0.1688, 0.8312, 0.3973]], "relaxed_in": "r²SCAN", "starting_structure": "a calculated one from the Alexandria database"}, "ground_state": {"method": "r²SCAN", "program": "our DFT code", "energy_above_hull_meV_per_atom": 3, "magnetic_order": "none"}, "run_times": {"this_property": ["Our DFT code, r²SCAN single point with Bader charges (12 atoms, 500 k-points): 74 s on 4 vCPUs (AMD EPYC)."]}}